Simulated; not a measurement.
{"film": "amorphous In–Ga–Zn oxide (In:Ga:Zn = 5:1:6)", "defect": "one H in an oxygen vacancy", "method": "Plane-wave PAW DFT in VASP 6.6.1, with the potentials In_d, Ga_d_GW, Zn, O and H, at 450 eV, in a periodic amorphous cell of about 72 metal atoms, made self-consistent at the one k-point (¼, ¼, ¼). Each run begins with a rough one in PBEsol, which in a charged cell gives a BRMIX warning, as it starts from neutral atoms. Every run is a single point at a structure that r²SCAN relaxed in our DFT code, in a cell that a learned potential had quenched. A defect's structure is a minimum from a search about one site. It needn't be the lowest there, nor its charge the stable one. The cell has one defect for about 100 O, and a uniform background cancels any charge. Its O are matched to the perfect film's by the least movement, which also names any vacant site, and a distance from the defect is from the nearest of that site and its H. r²SCAN and LAK are meta-GGAs, and HSE06 is a screened hybrid. A quadrupole coupling, as NMR sees it, is C_Q = eQV_zz/h, where V_zz is the largest principal value in size of the electric field gradient at the nucleus, with the atoms at rest and no spin. η is that tensor's asymmetry, from 0 to 1, and near 1 the sign of C_Q means little. Q is 2.85783 for ²H, −25.58 for ¹⁷O, 772 for ¹¹⁵In, 107 for ⁷¹Ga and 122 for ⁶⁷Zn, in mb (Pyykkö, Mol. Phys. 116, 1328, 2018), the last good to 8%. The cores are frozen, so their polarisation is left out. The atoms described are any H, any hydroxyl's O, the nearest metal to any H on metal and, where electrons are trapped, the nearby metal or pair of metals whose spheres gain most s electrons in r²SCAN. Beside an H, those must also match the metals that hold the electrons in our DFT code. If that leaves no O or no metal, the most changed one is added, which is that within 4 Å whose 1s level the defect moves most, up or down. In, Ga and Zn count as bonded to O within 2.65, 2.35 and 2.5 Å, and to H within 2.45, 2.2 and 2.25, and H to O within 1.3.", "film's_making": "The film is modelled by 7 cubic, periodic and stoichiometric cells of 162 atoms, with no surface and no hydrogen of their own. A learned potential cooled each from a melt, at 10 K/ps from 1,900 to 700 K, at no pressure. 1 more of this film's cells was dropped for beginning to crystallise. r²SCAN relaxed the cells to zero pressure, though a cube keeps a shear stress of about 1 GPa, and aged them: it put a vacancy (neutral, and +2) or a proton at each O, or a hydride beside each metal atom, relaxed, undid that and relaxed again, and kept any form that was over 0.04 eV lower with no O–O or metal–metal bond. A wider search can still find lower ones. A sputtered or ALD film isn't made so, and its structure may differ.", "known_errors": "Against PySCF's r²SCAN with all electrons in 11 small molecules, the gradients at In, Ga and Zn were on average 10 to 12% too small with the usual potentials, and 2 to 4% with semicore ones, which free the next s and p shells. With either they were about 4% too small at O, and 3% too large at H. In four cells of amorphous InGaZnO₄, semicore potentials raised In's by 10%, Ga's by 9% and Zn's by 4%. No value here is corrected for that. In five defects' cells with the usual potentials, a cutoff of 600 eV or four k-points moved an element's in r²SCAN by under 1% on average. No larger cell was tried, and no second code has repeated a film.", "lab_check": "Against seven measured couplings of Zn, Ga and O in crystalline oxides and hydroxides, r²SCAN's median miss was 20%, which misses our bar of 15%, LAK's 20% and HSE06's 18%. r²SCAN's were 20 to 26% too small at three Ga, 43% at the one Zn, and up to 17% too large at three O. With semicore potentials, which we tried afterwards, its median miss was 18%. We found none at In or H, or in a film.", "series": "Quadrupole couplings: single H atoms in oxygen vacancies in amorphous In–Ga–Zn oxide (In:Ga:Zn = 5:1:6)", "cell": {"name": "cell 3, site 97", "atoms_with_no_defect": "In30 Ga6 Zn36 O90", "side_Å": 12.78, "film's_density_g/cm³": 6.14}, "charge": "−1", "hydrogen_is": "H on metal", "metals_about_the_vacant_site_in_the_perfect_film": "In4", "atoms_within_4_Å_of_the_defect_or_described_below,_by_their_numbers_in_this_cell,_xyz_in_Å": "the vacant site: -0.60 -0.23 0.84; H 161: 0.00 0.00 0.00; In 15: 0.82 -0.02 1.66; O 107: -0.82 -1.55 1.89; In 17: -1.42 1.04 -0.95; In 11: -0.86 -2.23 -0.13; O 123: -2.53 -0.71 -0.24; O 80: -0.19 2.53 -0.28; In 25: -2.85 -0.69 2.04; O 97: -0.21 -1.62 -2.03; O 151: 2.31 1.18 0.68; O 152: -2.40 1.48 2.55; O 142: 2.65 -1.50 0.40; Zn 37: 1.53 -1.19 -2.64; Ga 34: 3.26 0.06 -0.42; O 91: 1.17 1.43 3.18; Zn 55: 1.67 2.95 -0.02; O 88: 1.71 -1.25 3.13; O 110: 2.66 0.31 -2.12; O 103: -0.67 -0.19 4.45; O 158: -1.99 0.82 -2.92; In 1: -0.01 -2.23 3.92; Zn 70: -0.95 1.73 3.99; Zn 49: -2.50 3.03 1.41; O 111: 0.69 -3.78 0.21; Zn 47: -1.61 -1.15 -3.35; O 94: -3.08 2.48 -0.47", "about_this_form": ["A wider search in r²SCAN has since found a lower form at this site and charge.", "In r²SCAN this form's highest filled level lies over the conduction edge or within 0.3 eV of it, so in a larger cell the band may take its electrons.", "Its H is bonded as at charge +1, and metals nearby trap the two further electrons. Except in Ga-rich films with no In, such forms nearly always lie over their site's form at +1 in HSE06, even with the Fermi level at the conduction edge."], "nuclei": [{"nucleus": "²H of atom 161", "is": "an H on metal", "neighbours_(and_how_many_O_each_metal_has)": "In at 1.85 Å (4 O), In at 2.00 Å (4 O), In at 2.39 Å (5 O); nearest O at 2.55 and 2.58 Å", "C_Q_MHz": {"r²SCAN": 0.053, "LAK": 0.056, "HSE06": 0.055}, "η": {"r²SCAN": 0.24, "LAK": 0.24, "HSE06": 0.23}}, {"nucleus": "¹⁷O of atom 103", "is": "the most changed O within 4 Å", "neighbours_(and_how_many_O_each_metal_has)": "Zn at 2.00 Å (5 O), In at 2.16 Å (6 O), In at 2.20 Å (6 O), In at 2.21 Å (6 O)", "from_the_defect_Å": 3.61, "in_the_perfect_film": "Zn at 2.05 Å (4 O), In at 2.24 Å (6 O), In at 2.26 Å (6 O), In at 2.32 Å (6 O), In at 2.63 Å (6 O)", "moved_from_there_Å": 0.35, "in_the_perfect_film_in_r²SCAN": {"C_Q_MHz": 1.16, "η": 0.77}, "C_Q_MHz": {"r²SCAN": 2.47, "LAK": 2.32, "HSE06": 2.64}, "η": {"r²SCAN": 0.03, "LAK": 0.03, "HSE06": 0.06}}, {"nucleus": "¹¹⁵In of atom 15", "is": "the nearest metal to an H on metal", "neighbours": "O at 2.11, 2.13, 2.15 and 2.25 Å; H at 1.85 Å; nearest metal Ga at 3.20 Å", "from_the_defect_Å": 1.65, "in_the_perfect_film": "O at 1.99, 2.06, 2.07 and 2.09 Å; nearest metal In at 3.11 Å", "moved_from_there_Å": 0.37, "in_the_perfect_film_in_r²SCAN": {"C_Q_MHz": 327, "η": 0.56}, "C_Q_MHz": {"r²SCAN": 347, "LAK": 343, "HSE06": 361}, "η": {"r²SCAN": 0.55, "LAK": 0.55, "HSE06": 0.53}}, {"nucleus": "¹¹⁵In of atom 25", "is": "a metal with a share of the trapped electrons", "neighbours": "O at 2.22, 2.27, 2.31 and 2.62 Å; nearest metal Zn at 2.91 Å", "from_the_defect_Å": 2.6, "in_the_perfect_film": "O at 2.07, 2.09, 2.19, 2.24, 2.28 and 2.63 Å; nearest metal Zn at 3.02 Å", "moved_from_there_Å": 0.5, "s_electrons_gained_in_r²SCAN": 0.27, "in_the_perfect_film_in_r²SCAN": {"C_Q_MHz": -315, "η": 0.76}, "C_Q_MHz": {"r²SCAN": 154, "LAK": 157, "HSE06": 164}, "η": {"r²SCAN": 0.9, "LAK": 0.91, "HSE06": 0.91}}], "other_atoms_within_4_Å": {"columns": "the atom (and its neighbours), its distance from the defect in Å, C_Q in MHz in the perfect film in r²SCAN, the same here in r²SCAN, LAK and HSE06, and η here in r²SCAN", "rows": ["O 107 (In4) 1.71 2.24 -2.06 -1.94 -2.29 0.93", "In 17 (4 O and 1 H, was 6 O) 2.00 267 -287 -284 -306 0.75", "In 11 (5 O and 1 H, was 6 O) 2.24 229 -173 -172 -186 0.85", "O 123 (In4) 2.27 -2.49 -2.00 -1.93 -2.24 0.60", "O 80 (InZn2) 2.55 -5.09 -5.28 -4.91 -5.53 0.38", "O 97 (InZn2, was In2Zn2) 2.61 2.50 4.68 4.34 4.88 0.21", "O 151 (In2GaZn) 2.68 2.54 2.30 2.22 2.36 0.82", "O 152 (InZn3) 3.02 -2.23 -1.38 -1.28 1.44 0.97", "O 142 (In2Ga) 3.07 2.79 2.56 2.37 2.73 0.38", "Zn 37 (4 O) 3.27 -17.2 -18.6 -19.0 -19.7 0.21", "Ga 34 (4 O) 3.29 11.8 13.8 13.7 14.3 0.11", "O 91 (In3Zn, was In3) 3.36 2.84 -2.70 -2.69 -2.69 0.83", "Zn 55 (4 O) 3.39 14.6 13.5 13.8 14.0 0.47", "O 88 (In4) 3.40 -1.69 -1.38 -1.27 -1.51 0.74", "O 110 (GaZn2) 3.41 3.48 3.95 3.64 4.12 0.64", "O 158 (InZn2) 3.63 2.53 2.91 2.72 3.06 0.86", "In 1 (6 O) 3.72 249 -181 -179 -190 0.99", "Zn 70 (5 O, was 4 O) 3.72 -19.6 -26.0 -26.6 -26.7 0.66", "Zn 49 (4 O) 3.81 17.1 -19.7 -20.0 -20.5 0.61", "O 111 (In3Zn) 3.83 0.66 0.77 0.75 0.80 0.42", "Zn 47 (5 O) 3.89 11.8 -8.1 -8.4 -8.4 0.89", "O 94 (InZn3) 3.90 -2.00 -1.99 -1.92 2.08 1.00"]}, "run_times": ["r²SCAN ground state, with core levels and field gradients, in VASP, 2 runs (162 atoms): 588 to 805 s each on 16 vCPUs (AMD EPYC).", "LAK ground state, with core levels and field gradients, in VASP (162 atoms): 530 s on 16 vCPUs (AMD EPYC).", "HSE06 ground state, with core levels and field gradients, in VASP (162 atoms): 2,305 s on 16 vCPUs (AMD EPYC)."]}